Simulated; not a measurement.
{"layers_of": "NO", "formula": "NO", "series": "Only the coverage changes.", "face": "Al₃Sc(111)", "about": "Part of a network of reactions for the thermal atomic layer deposition of Al3Sc on itself. The slab was cut from the crystal at rev-vdW-DF2's lattice (a = 4.094 Å), and is 7.3 Å thick, with its lowest 50% of atoms held and Al and Sc outermost. In rev-vdW-DF2 it had the lowest surface energy of 9 endings of 5 low-index faces that aren't polar, each in its smallest cell, at chemical potentials midway between those of the film's equilibria with its two neighbouring solids. In rev-vdW-DF2's tests of this slab with Cl, CO and an adatom, a finer k-mesh than the energies' moved an energy of adsorption by up to 0.03 eV (2.3%), a wider cell (where the site was the same) by 0.04 eV (2.8%), and more held layers by 0.11 eV (7.6%), where the percentages are of those energies' mean size.", "method": "Plane-wave PAW DFT in our DFT code. rev-vdW-DF2 made the structures and vibrations, from starts that learned potentials proposed, and r²SCAN+rVV10, optB88-vdW and RPBE are single points on those structures. optB88-vdW is close kin to rev-vdW-DF2, so their agreement shows little. RPBE has no dispersion, so it binds large fragments too weakly, to the slab and to each other. A star marks what is adsorbed. Energies are electronic, with no zero-point energy unless they say so. PET-MAD ran with D3 dispersion. The slab is Al48Sc16, with its lowest 32 atoms held, in a cell of 1.16 nm² by 22.5 Å, with a dipole correction. Its k-mesh is 2×2 shifted for structures and 3×3 shifted for energies, which are extrapolated from a Gaussian smearing of 0.2 eV. Each energy had a search for lower electronic states. rev-vdW-DF2's also tested for a magnet, and the other methods have spin only where it found one. Each layer is the lowest that was found with every copy whole and touching the slab, and with no atom of the slab over about 1.8 Å from its site. It has to repeat with the cell, so an order that doesn't fit is missed. Copies may not come within bonding distance, of about 1.25 single bonds, except by metal, Si or B atoms, or as bare P. Nothing here tests a layer against breaking up, or against a compound of the film.", "known_errors": ["Against 9 binding energies of H, O and small molecules on Ru, Rh and Ir, derived from measurements, the mean absolute error was 0.33 eV (29% of the mean size) in rev-vdW-DF2, 0.49 (43%) in r²SCAN+rVV10, 0.33 (29%) in optB88-vdW and 0.29 (25%) in RPBE. In rev-vdW-DF2, all of them were too strong. RPBE's error is mostly that of NH₃ and two alkanes, which it binds too weakly or not at all. In rev-vdW-DF2, 7 differences between them of over 0.2 eV (0.61 on average) were 25% off, and 100% had the right sign. So rev-vdW-DF2 missed our pass mark (0.2 eV and 25%, with differences under 50% off and 85% right in sign). Trends between faces are barely tested. No measured case had a halogen, a precursor or a large ligand, or was on Mo or a compound.", "Against the 7 densest layers seen in vacuum on Ru and Rh, the mean absolute error was 0.10 of a layer (17% of the mean size) in rev-vdW-DF2, 0.14 (23%) in r²SCAN+rVV10, 0.10 (17%) in optB88-vdW and 0.08 (14%) in RPBE. Ours end where one more molecule binds by under 30 kT, partly at assumed temperatures, and Cl's and Br's were 56% and 31% too dense in rev-vdW-DF2, though slow sticking may limit the measured ones. Against 2 measured falls of binding with coverage on Ru, the mean absolute error was 0.18 eV (41% of the mean size) in rev-vdW-DF2, 0.15 (34%) in r²SCAN+rVV10, 0.18 (40%) in optB88-vdW and 0.07 (16%) in RPBE. So rev-vdW-DF2 met our pass mark (20% in the layers, and 0.2 eV and 50% in the falls). No measured case was of a large ligand, or on Mo or a compound.", "For 42 random fragments and faces, a search twice as long from another seed differed by 0.010 eV a copy on average over 216 counts (4% of their mean change with coverage), and 0.24 at worst, where no atom of the slab had moved by over 0.8 Å. Where one had, it was 0.037 eV a copy on average over 69 counts (11% of their mean change with coverage), and 0.23 at worst.", "In 54 random cases with no spin in the narrower cells, VASP's r²SCAN+rVV10 gave the changes in a copy's mean energy with coverage within 0.011 eV of this program's on average (2.4% of their mean size), and 0.05 eV at worst."], "search": "At each count the learned potential PET-MAD began 80 to 96 relaxations, of ordered and random arrangements and of changes to the lowest. Another learned potential also ranked the lowest, with short anneals. DFT relaxed up to 6 of each count, and a lower one may exist.", "reaction": "NO(g) → NO*", "how_to_read": "A further copy's energy is the mean for those added since the row before. Structures have z from the clean slab's highest atom. Only the last listed copy vibrates, with everything else still, and it needn't be a typical one.", "clean_face_in_rev-vdW-DF2": {"sides_Å": [[11.58, 0.0], [-5.79, 10.03]], "repeats_of_its_smallest_cell": 4, "work_function_eV": 4.43, "highest_atoms_Å": "Sc 0.00 0.00 -0.20; Sc -2.90 5.02 -0.20; Sc 5.79 0.00 -0.20; Sc 2.89 5.02 -0.20; Al -2.90 10.00 -0.02; Al -0.01 4.99 -0.02; Al 2.89 10.00 -0.02; Al 5.78 4.99 -0.02; Al 1.43 2.52 0.00; Al -1.46 7.53 0.00; Al 7.22 2.52 0.00; Al 4.33 7.53 0.00; Al -1.43 2.53 -0.02; Al -4.32 7.54 -0.02; Al 4.36 2.53 -0.02; Al 1.47 7.54 -0.02"}, "layers": [{"copies": 1, "per_nm²": 0.9, "each_further_copy_eV": {"rev-vdW-DF2": -3.22, "r²SCAN+rVV10": -3.21, "optB88-vdW": -3.31, "RPBE": -2.42, "range": "0.89 eV, 29% of their mean size (0.10 eV without RPBE)", "signs": "agree"}, "in_rev-vdW-DF2": {"copies_by_their_bonds": {"N to 2 Al and 1 Sc; O to 1 Sc": 1}, "bonds_to_the_slab_Å": {"N–Al": "1.91", "N–Sc": "2.16", "O–Sc": "1.97"}, "mean_bader_charge_e": -1.98, "work_function_eV": 4.76, "largest_move_of_a_slab_atom_Å": 0.22, "the_last_copy's_wavenumbers_cm-1": "158 279 370 450 549 873", "structure_Å": "N 5.79 8.06 1.04; O 5.77 9.23 1.84"}}, {"copies": 4, "per_nm²": 3.4, "each_further_copy_eV": {"rev-vdW-DF2": -3.29, "r²SCAN+rVV10": -3.29, "optB88-vdW": -3.37, "RPBE": -2.48, "range": "0.89 eV, 29% of their mean size (0.08 eV without RPBE)", "signs": "agree"}, "mean_of_all_copies_eV": {"rev-vdW-DF2": -3.27, "r²SCAN+rVV10": -3.27, "optB88-vdW": -3.35, "RPBE": -2.46}, "in_rev-vdW-DF2": {"copies_by_their_bonds": {"N to 2 Al and 1 Sc; O to 1 Sc": 4}, "bonds_to_the_slab_Å": {"N–Al": "1.90", "N–Sc": "2.16", "O–Sc": "1.97"}, "to_the_nearest_other_copy_Å": "4.86", "mean_bader_charge_e": -1.95, "work_function_eV": 5.83, "largest_move_of_a_slab_atom_Å": 0.2, "the_last_copy's_wavenumbers_cm-1": "161 282 392 457 578 882", "structure_Å": "N 2.87 3.06 1.02; O 2.86 4.24 1.79; N -0.02 8.08 1.02; O -0.04 9.26 1.79; N 5.77 8.08 1.02; O 5.75 9.26 1.79; N 8.66 3.06 1.02; O 8.65 4.24 1.79"}}, {"copies": 8, "per_nm²": 6.9, "each_further_copy_eV": {"rev-vdW-DF2": -2.33, "r²SCAN+rVV10": -2.47, "optB88-vdW": -2.46, "RPBE": -1.38, "range": "1.09 eV, 50% of their mean size (0.14 eV without RPBE)", "signs": "agree"}, "mean_of_all_copies_eV": {"rev-vdW-DF2": -2.8, "r²SCAN+rVV10": -2.87, "optB88-vdW": -2.91, "RPBE": -1.92}, "in_rev-vdW-DF2": {"copies_by_their_bonds": {"N to 2 Al and 1 Sc; O to 2 Al": 4, "N to 2 Al and 1 Sc; O to 1 Sc": 4}, "bonds_to_the_slab_Å": {"N–Al": "1.83 to 1.88", "N–Sc": "2.05 to 2.10", "O–Al": "1.88 to 2.01", "O–Sc": "1.93"}, "to_the_nearest_other_copy_Å": "2.80", "mean_bader_charge_e": -2.17, "work_function_eV": 6.31, "largest_move_of_a_slab_atom_Å": 0.73, "the_last_copy_is_bonded": "N to 2 Al and 1 Sc; O to 1 Sc", "the_last_copy's_wavenumbers_cm-1": "180 353 364 489 610 974", "structure_Å": "N 3.88 8.95 0.91; O 2.73 7.97 1.06; N 0.99 3.94 0.90; O -0.16 2.95 1.06; N 6.78 3.94 0.90; O 5.63 2.95 1.06; N -1.91 8.95 0.90; O -3.06 7.97 1.06; N 4.55 5.85 1.00; O 3.81 5.29 2.05; N 1.66 0.83 1.00; O 0.92 0.29 2.06; N 7.45 0.83 1.00; O 6.70 0.28 2.05; N -1.24 5.85 0.99; O -1.98 5.29 2.04"}}], "denser_layers": "With 9 copies PET-MAD's relaxations left no such layer: a copy broke up (31 starts); one of the slab's atoms left its site (1 start). DFT didn't try that count. So the last row is where the search ended, and a real layer may saturate before or after it.", "lower_structures": ["In rev-vdW-DF2, with 8 in the cell, a start in which a copy broke up ended 36.05 eV a cell lower, so that layer is at best metastable."], "whether_the_methods_agree_on_further_copies": {"margin_eV": 0.05, "on_each_member's_sign": {"agree": 3, "disagree": 0}, "on_each_pair's_order": {"agree": 3, "disagree": 0}}, "notes_on_the_results": {"doubts": ["The layer of 6 has no energy. In DFT a copy broke up.", "The layer of 7 has no energy. In DFT a copy broke up."]}, "run_times": ["a search for a fragment's layers with the learned potential PET-MAD (88 atoms): 3,587 s on 16 vCPUs (Intel Xeon).", "anneals by molecular dynamics, and relaxations with a learned potential, and not DFT, 5 runs (66 to 80 atoms): 105 to 118 s each on one shared H100.", "relaxations with a learned potential, and not DFT, 5 runs (66 to 80 atoms): 1 to 10 s each on one shared H100.", "rev-vdW-DF2 relaxation of a slab in our DFT code, 29 runs (64 to 80 atoms): 17 to 337 s each on 16 vCPUs (AMD EPYC, Intel Xeon).", "rev-vdW-DF2 single point on a slab in our DFT code, with a search for lower electronic states, 5 runs (64 to 80 atoms): 12 to 226 s each on 16 vCPUs (AMD EPYC).", "r²SCAN+rVV10 single point on a slab in our DFT code, with a search for lower electronic states, 4 runs (64 to 80 atoms): 69 to 131 s each on 16 vCPUs (AMD EPYC).", "optB88-vdW single point on a slab in our DFT code, with a search for lower electronic states, 4 runs (64 to 80 atoms): 26 to 37 s each on 16 vCPUs (AMD EPYC).", "RPBE single point on a slab in our DFT code, with a search for lower electronic states, 4 runs (64 to 80 atoms): 21 to 29 s each on 16 vCPUs (AMD EPYC).", "rev-vdW-DF2 force constants of an adsorbate by finite differences in our DFT code, 3 runs (66 to 80 atoms): 103 to 153 s each on 16 vCPUs (AMD EPYC)."]}